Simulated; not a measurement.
{"material": "A free film of hexagonal (P-3m1) La2O3 with (10-11) faces, 6 layers of cations thick, in a 2×1 cell, at its crystal's own lattice, with 3 × (H2O taken up) on each face of the cell", "series": ["A free film of hexagonal (P-3m1) La2O3 with (10-11) faces, 6 layers of cations thick, in a 2×1 cell, at its crystal's own lattice, with n × (H2O taken up) on each face of the cell. What changes is the number n.", "A free film of hexagonal (P-3m1) La2O3 with (10-11) faces, 6 layers of cations thick, in a 2×1 cell, at its crystal's own lattice, with both faces ended alike. What changes is the ending."], "method": "Plane-wave PAW DFT in VASP 6.6.1, with static nuclei and a 600 eV cutoff, on a neutral periodic film of La24O42H12 with 14 Å of vacuum and a dipole correction. It was cut from the crystal's r²SCAN+rVV10 structure (indexed on a cell of 3.927, 3.927 and 6.079 Å at 90.0°, 90.0° and 120.0°), with a face of 7.855 × 7.237 Å at 74.3°. Energies are on a 1×2 k-mesh that is shifted off Γ. Levels are on a 2×2 one with Γ, which can miss a band's edge, and so are HSE06's energies, as differences from r²SCAN+rVV10's. One-shot HSE06 is HSE06's energy and levels on r²SCAN+rVV10's orbitals, without self-consistency. There is no vibrational energy, substrate or electrode. The learned potential PET-MAD, with an electrostatic term of ours, relaxed 1102 arrangements of a face on 2 cuts of the crystal, with the inside held, and then 94 whole films. With its steps, r²SCAN+rVV10 relaxed 5 structures, and this is the lowest that keeps the phase. The others ended +0.00, +0.02, +0.04 and +0.07 eV from it. No larger cell was searched, and no other phase unless the film fell into it. Its cations were cut only as they can be in the face's smallest cell. Every atom was free, with no symmetry. The other functionals' values are single points on that structure and on its crystal's. By our own marks, a film keeps its phase if at most a twentieth of its middle layers' bonds break, as few are new, and as vectors they lie within 0.35 Å of the crystal's on average. A bond that moves by over 1.2 Å counts as broken.", "known_errors": ["r²SCAN+rVV10's adsorption energies of water, with no vibrations, against 10 heats measured on oxides' powders: 39% off on average (our mark is 25%), and 10 are too large in size; the changes between them are 59% off (mark 50%), and 26 of 33 go the right way. This missed our marks.", "r²SCAN+rVV10's adsorption energies of water and ammonia, with no vibrations, against 6 from thermal desorption off single faces of TiO2 and MgO: 24% off on average (our mark is 25%), and 5 are too large in size; the changes between them are 40% off (mark 50%), and 6 of 6 go the right way. This met our marks.", "r²SCAN+rVV10's surface energies with water, against 7 measured on powders: 62% off on average (our mark is 25%), and 0 are too large in size; the changes between them are 92% off (mark 50%), and 13 of 17 go the right way. This missed our marks.", "The crystals' ionisation energies in HSE06, one-shot or self-consistent, against 9 from photoemission on oxides and GaN: 7% off on average (our mark is 10%), and 3 are too large in size; the changes between them are 71% off (mark 50%), and 24 of 27 go the right way. This missed our marks.", "A search with twice the effort, from another seed, found a lower form, by over 0.02 J/m², in 3 of 34 films with an ending or moved ions that keep their phase. The largest gain was 0.09 J/m², or 8% of their mean surface energy.", "The records give the forms so found, but a film with no such start may have missed as much.", "With hydrogen on the faces, the levels depend on which of several nearly tied arrangements is lowest. In 33 of our first 94 watered films with several forms, those within 0.1 eV of each other differed by over 0.5 eV in the vacuum's step, and by up to 1.9 eV, or 30% of an ionisation energy.", "In PBEsol, Quantum ESPRESSO's energies for each area differ from VASP's by 1.1% on average, in 82 of our bare films.", "On average over the 28 of our bare La2O3 films that had both, one-shot HSE06 differs from self-consistent HSE06 by 0.1% in the energy for each area, +0.13 eV (+2.4%) in the ionisation energy and +0.15 eV (+3.5%) in the gap."], "thickness_at_the_crystal's_density_nm": 1.78, "r²SCAN+rVV10_phase": "Of the 96 bonds that its middle has as cut, it has broken 0, and it has made 0 new. As vectors they lie 0.06 Å from the crystal's. The coordination there is 5.9. So it keeps its phase.", "energies": {"about": "The film's energy over that of its crystal and the gases, for the area of its two faces, so it's their mean. The cell takes up 6 H2O, as free molecules at 0 K.", "surface_energy_J_per_m2": {"r²SCAN+rVV10": -0.307, "r²SCAN": -0.409, "PBEsol": -0.349, "LDA": -0.461, "one-shot HSE06": -0.411}, "the_compound's_usual_phase": "hexagonal (P-3m1)", "the_film's_energy_over_that_phase's_crystal_and_the_gases_meV_per_cation": {"r²SCAN+rVV10": -87.4, "r²SCAN": -116.2, "PBEsol": -99.2, "LDA": -131.1, "one-shot HSE06": -117.1}, "coverage": "5.48 × (H2O taken up) per nm²", "energy_of_the_change_from_the_bare_film_eV": {"for": "each (H2O taken up)", "r²SCAN+rVV10": -2.051, "r²SCAN": -1.942, "PBEsol": -1.756, "LDA": -2.023, "one-shot HSE06": -1.835, "methods_agree_on_the_sign": "yes"}}, "r²SCAN+rVV10_stress": {"about": "The film's stress beyond its crystal's, as the mean of its two faces. It's positive where a face would shrink, and x is along the cell's first axis.", "surface_stress_N_per_m": {"xx": 0.8, "yy": -0.13, "xy": 0.04}}, "levels_eV": {"the_top's_vacuum_over_the_bottom's": {"r²SCAN+rVV10": 0.0, "r²SCAN": 0.0, "PBEsol": 0.0, "LDA": 0.0}, "about_the_edges": "Against the vacuum beside each face. The film's own edges are its last filled and first empty levels, wherever in the film they lie. The crystal's edges are those of the bulk, placed by the mean potential at the middle layers' cations, so they leave out surface states and confinement.", "the_film's_own_edges": {"r²SCAN+rVV10": {"top": {"ionisation_energy": 5.36, "electron_affinity": 1.09}, "bottom": {"ionisation_energy": 5.35, "electron_affinity": 1.09}, "gap": 4.26}, "one-shot HSE06": {"top": {"ionisation_energy": 6.07, "electron_affinity": 0.9}, "bottom": {"ionisation_energy": 6.07, "electron_affinity": 0.89}, "gap": 5.18}}, "the_crystal's_edges": {"r²SCAN+rVV10": {"top": {"ionisation_energy": 5.36, "electron_affinity": 1.11}, "bottom": {"ionisation_energy": 5.35, "electron_affinity": 1.1}, "gap": 4.25}, "one-shot HSE06": {"top": {"ionisation_energy": 6.08, "electron_affinity": 0.61}, "bottom": {"ionisation_energy": 6.07, "electron_affinity": 0.61}, "gap": 5.46}}, "change_in_the_crystal's_ionisation_energy_from_the_bare_film_as_the_faces'_mean": {"r²SCAN+rVV10": 3.01, "one-shot HSE06": 3.01, "methods_agree_on_the_sign": "yes"}}, "r²SCAN+rVV10_structure": {"about": "Coordinations are Hoppe's effective ones, with their weighted bond lengths. An anion's charge is Bader's, with its hydrogens'. A face's anions are those down to 1.2 Å under its outer layer of cations. As cut, each layer has cations at more than one height, and the spacings are between the layers' mean heights, not between single planes.", "space_group_within_0.05_A": "P-1", "its_cut_leaves_two_like_faces": true, "the_crystal": {"coordination": 6.0, "bond_A": 2.45, "bader_charge_e": 2.08, "anions": ["4 O on 4 cations at 2.38 Å, -1.36 e", "2 O on 6 cations at 2.71 Å, -1.43 e"]}, "layers_of_cations_from_the_top": {"coordination": [5.9, 6.2, 5.9, 5.9, 6.2, 5.9], "bond_A": [2.459, 2.442, 2.449, 2.449, 2.442, 2.459], "bader_charge_e": [2.14, 2.09, 2.08, 2.08, 2.09, 2.14]}, "spacings_between_them_A": [3.08, 2.91, 3.001, 2.91, 3.08], "their_changes_from_the_crystal's_percent": [3.8, -2.0, 1.1, -2.0, 3.8], "each_face's_anions_and_any_foreign_ones_inside": {"top": ["1 O on 3 cations at 2.28 Å, -1.32 e", "2 O on 4 cations at 2.39 Å, -1.35 e", "3 OH on 2 cations at 2.58 Å, -0.77 e", "1 OH on 3 cations at 2.56 Å, -0.77 e", "2 OH on 4 cations at 2.65 Å, -0.77 e"], "bottom": ["1 O on 3 cations at 2.28 Å, -1.32 e", "2 O on 4 cations at 2.39 Å, -1.35 e", "3 OH on 2 cations at 2.58 Å, -0.77 e", "1 OH on 3 cations at 2.55 Å, -0.77 e", "2 OH on 4 cations at 2.65 Å, -0.77 e"]}, "cell_A": [[7.855, 0.0, 0.0], [1.964, 6.965, 0.0], [0.0, 0.0, 36.3]], "fractional_positions": {"H": "0.7221 0.0630 0.8067; 0.3011 0.8080 0.7896; 0.1573 0.3738 0.7776; 0.1000 0.6066 0.7321; 0.3238 0.4011 0.7194; 0.9715 0.4124 0.7190; 0.2902 0.5362 0.2810; 0.9375 0.5478 0.2806; 0.1612 0.3421 0.2679; 0.1039 0.5753 0.2223; 0.9600 0.1417 0.2105; 0.5391 0.8858 0.1933", "O": "0.7289 0.0608 0.7802; 0.2677 0.9331 0.7785; 0.1621 0.3337 0.7522; 0.0707 0.7177 0.7157; 0.5569 0.7621 0.7061; 0.7549 0.0375 0.7034; 0.2244 0.0302 0.6994; 0.4014 0.3666 0.6979; 0.9090 0.3807 0.6976; 0.5975 0.6131 0.6253; 0.7586 0.9602 0.6247; 0.0954 0.6106 0.6241; 0.2612 0.9558 0.6225; 0.4377 0.2629 0.6197; 0.9299 0.2600 0.6195; 0.9480 0.2051 0.5427; 0.4477 0.2061 0.5423; 0.7843 0.8594 0.5410; 0.1214 0.5096 0.5399; 0.6223 0.5098 0.5399; 0.2854 0.8567 0.5396; 0.9757 0.0921 0.4604; 0.6389 0.4391 0.4601; 0.1397 0.4392 0.4600; 0.4768 0.0896 0.4590; 0.8134 0.7427 0.4577; 0.3132 0.7437 0.4573; 0.3315 0.6888 0.3804; 0.8238 0.6858 0.3803; 0.0001 0.9930 0.3775; 0.1663 0.3380 0.3758; 0.5028 0.9885 0.3752; 0.6640 0.3359 0.3748; 0.3524 0.5681 0.3024; 0.8599 0.5823 0.3021; 0.0368 0.9186 0.3006; 0.5062 0.9113 0.2966; 0.7042 0.1867 0.2940; 0.1905 0.2311 0.2842; 0.0992 0.6153 0.2477; 0.9933 0.0164 0.2216; 0.5321 0.8883 0.2198", "La": "0.9946 0.0582 0.7419; 0.4796 0.0408 0.7389; 0.8100 0.7360 0.6730; 0.3222 0.7302 0.6715; 0.6832 0.2709 0.6570; 0.1809 0.2669 0.6538; 0.0072 0.9575 0.5876; 0.5120 0.9606 0.5875; 0.8716 0.5092 0.5761; 0.3719 0.5105 0.5757; 0.1980 0.2014 0.5068; 0.7000 0.2013 0.5067; 0.5611 0.7475 0.4933; 0.0632 0.7475 0.4932; 0.8892 0.4382 0.4243; 0.3897 0.4396 0.4239; 0.7494 0.9881 0.4125; 0.2541 0.9913 0.4124; 0.0805 0.6819 0.3461; 0.5782 0.6779 0.3430; 0.9391 0.2186 0.3284; 0.4510 0.2128 0.3270; 0.7815 0.9082 0.2611; 0.2666 0.8906 0.2580"}}, "run_times": ["a crystal's r²SCAN+rVV10 relaxation in VASP, with steps from PET-MAD (5 atoms): 461 s on 8 vCPUs (AMD EPYC).", "a search of the faces with the learned potential PET-MAD, 8 runs (30 to 78 atoms): 59 to 781 s each on 16 vCPUs (AMD EPYC, Intel Xeon).", "a film's r²SCAN+rVV10 relaxation in VASP, with steps from PET-MAD (30 atoms): 2,874 s on 16 vCPUs (AMD EPYC).", "a film's r²SCAN+rVV10 relaxation in VASP, with steps from PET-MAD, 7 runs (78 atoms): 735 to 3,055 s each on 32 vCPUs (AMD EPYC, Intel Xeon).", "relaxations with the learned potential PET-MAD, 3 runs (30 to 78 atoms): 32 to 55 s each on 8 vCPUs (AMD EPYC, Intel Xeon).", "a film's single points in VASP, in r²SCAN+rVV10, r²SCAN, PBEsol and the LDA, with Bader's charges by critic2 (78 atoms): 1,957 s on 32 vCPUs (AMD EPYC).", "a film's one-shot HSE06 single point in VASP, after one in r²SCAN+rVV10 (78 atoms): 4,591 s on 32 vCPUs (Intel Xeon).", "a crystal's single points in VASP, in r²SCAN+rVV10, r²SCAN, PBEsol and the LDA, with Bader's charges by critic2, 3 runs (5 to 10 atoms): 186 to 269 s each on 8 vCPUs (AMD EPYC, Intel Xeon).", "a crystal's one-shot HSE06 single point in VASP, after one in r²SCAN+rVV10, 3 runs (5 to 10 atoms): 155 to 220 s each on 8 vCPUs (AMD EPYC, Intel Xeon).", "a film's single points in VASP, in r²SCAN+rVV10, r²SCAN, PBEsol and the LDA, with Bader's charges by critic2 (30 atoms): 945 s on 16 vCPUs (Intel Xeon).", "a film's one-shot HSE06 single point in VASP, after one in r²SCAN+rVV10 (30 atoms): 636 s on 16 vCPUs (Intel Xeon).", "a film's HSE06 single point in VASP, after one in r²SCAN+rVV10 (30 atoms): 6,887 s on 32 vCPUs (AMD EPYC).", "a crystal's HSE06 single point in VASP, after one in r²SCAN+rVV10 (5 atoms): 1,092 s on 16 vCPUs (Intel Xeon).", "a molecule's r²SCAN+rVV10 relaxation in VASP, and its single points in the other functionals (3 atoms): 457 s on 16 vCPUs (AMD EPYC)."]}